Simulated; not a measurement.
{"formula": "TiN", "space_group": "Fm-3m", "property": "core-level shift in X-ray photoemission", "of": {"line": "Ti 2p", "reference": "titanium, in space group 194"}, "method": {"name": "r²SCAN without spin–orbit coupling, with a core electron lifted to the Fermi level on one atom in a supercell of 54 atoms, and the valence electrons relaxed (ΔSCF). Our own script subtracts the reference crystal's result", "program": "VASP 6.6.1", "known_error": "In our tests on 43 lines of metals it missed the measured shifts by 0.3 eV on average, and Pd's and Pt's in intermetallics were about 0.6 too high."}, "notes": ["A positive shift is a higher binding energy than the reference's. The initial-state part is from the level's depth in the ground state, and the screening part is positive where the hole is screened less well than in the reference. Satellites, vibrations and surfaces are left out.", "The level's depth is from the crystal's own cell, and the screening part from two runs of the supercell with the same settings, with the hole and without. There the hole's atom is a species of its own, and the others may have softer PAW files.", "The reference was calculated at its measured structure."], "values": {"binding_energy_from_the_fermi_level_eV": 454.76, "binding_energy_shift_eV": 0.96, "initial_state_part_eV": 1.05, "screening_part_eV": -0.1, "counted_from": "the Fermi level", "reference_counted_from": "the Fermi level"}, "structure": {"cell": {"a": 4.232}, "sites": [["Ti", "4a", 0, 0, 0], ["N", "4b", 0.5, 0.5, 0.5]], "relaxed_in": "r²SCAN", "starting_structure": "a measured one from the Crystallography Open Database"}, "measured": ["The measured binding energy of the core level of its Ti atoms is 454.7 eV, for the 2p3/2 line, counted from the Fermi level, by x-ray photoemission, on an epitaxial film (Haasch et al., Surface Science Spectra, 2012)."], "ground_state": {"method": "r²SCAN", "program": "our DFT code", "energy_above_hull_meV_per_atom": 0, "magnetic_order": "none"}, "run_times": {"this_property": ["VASP, r²SCAN ground state with its core levels, 2 runs (2 atoms): 17 s (22×22×22 k-mesh) and 37 s (6,776 k-points) on 16 vCPUs.", "VASP, r²SCAN ΔSCF core-level binding energy from a ground state and a core-hole run, 2 runs (4×4×4 k-mesh): 6.5 min (54 atoms) and 8.3 min (36 atoms) on 16 vCPUs.", "Together these used 4.2 vCPU-hours.", "Its runs, timed or not, include those on its reference."]}}